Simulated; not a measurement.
{"formula": "C16H14CaN2O4", "space_group": "C2/c", "property": "surface energy and band edges", "of": {"face": "(1 1 -1)", "termination": "H, with H (out of C2H) at 0.29 Å, C (out of CaC3H) at 0.74 Å, H (out of CNH3) at 0.95 Å, O (out of C3OH) at 1.89 Å, C (out of COH2) at 1.99 Å, H at 2.30 Å, half a plane of H at 2.62 Å, OH2 (out of COH2) at 3.12 Å, C3H (out of C3OH) at 3.26 Å, H at 3.40 Å, 2 C at 3.77 Å, CNH2 (out of CNH3) at 4.06 Å, CaC2H (out of CaC3H) at 4.39 Å, C2O at 4.64 Å, 2 C (out of C2H) at 4.85 Å, O at 5.03 Å and N at 5.24 Å beneath it as cut"}, "method": {"name": "r²SCAN+rVV10 on a slab", "program": "dft"}, "notes": ["The cut isn't flat, but goes round some atoms.", "The cut breaks 1.7 Ca–O (2.35 Å) bonds per nm², for the two new faces together.", "The slab is bare and stoichiometric. A learned potential (PET-OMat) chose its cut and starting positions, from which r²SCAN+rVV10 relaxed it, with its middle held.", "The remaining notes are on the crystal's structure and ground state.", "The gap in r²SCAN+rVV10 is typically 20 to 30% too narrow, by our tests."], "caution": "Some of these results are doubtful; see the notes after them.", "values": {"surface_energy_J_per_m2": null, "ionisation_energy_eV": null, "electron_affinity_eV": null}, "structure": {"cell": {"a": 10.418, "b": 20.745, "c": 6.738, "beta": 104.48}, "sites": [["Ca", "4e", 0, 0.0517, 0.25], ["C", "8f", 0.0328, 0.2101, 0.3576], ["C", "8f", 0.0353, 0.3286, 0.3497], ["C", "8f", 0.07, 0.2695, 0.4586], ["C", "8f", 0.121, 0.1529, 0.6515], ["C", "8f", 0.1412, 0.2677, 0.6658], ["C", "8f", 0.1488, 0.4587, 0.9953], ["C", "8f", 0.1674, 0.209, 0.7621], ["C", "8f", 0.2286, 0.0509, 0.0821], ["O", "8f", 0.1236, 0.0208, 0.9905], ["O", "8f", 0.2316, 0.0869, 0.2319], ["N", "8f", 0.0569, 0.1529, 0.4557], ["H", "8f", 0.0667, 0.3731, 0.432], ["H", "8f", 0.0647, 0.4326, 0.9016], ["H", "8f", 0.1269, 0.4899, 0.4968], ["H", "8f", 0.1353, 0.106, 0.7254], ["H", "8f", 0.1744, 0.313, 0.7427], ["H", "8f", 0.1671, 0.4423, 0.1541], ["H", "8f", 0.2212, 0.2046, 0.9212]], "relaxed_in": "r²SCAN+rVV10", "starting_structure": "a measured one from the Crystallography Open Database", "slab": {"atoms": 222, "thickness_A": 17.9, "surface_cell": {"a": 10.9, "b": 11.61, "gamma": 68.9}}}, "ground_state": {"method": "r²SCAN+rVV10", "program": "dft", "energy_above_hull_meV_per_atom": 146, "magnetic_order": "none"}, "notes_on_the_results": {"notes": ["More than 3.5 Å below the face, neighbouring atoms move 0.5 Å against each other as the slab relaxes, so it may no longer be a piece of this crystal. So its figures are unreliable, and none is given as a value."], "on_the_method": {"known_error": "None applies, since it gives no value."}}, "run_times": {"this_property": ["The learned potential PET-OMat, first guess at the structure, which DFT may not use (74 atoms): 34 s on 4 vCPUs (AMD EPYC).", "The learned potential PET-OMat, screening and relaxations of candidate slabs, 6 runs: from 8 s (at most 128 atoms) to 18 min (at most 200 atoms, 6 faces) on 16 vCPUs, summing to 37 min.", "r²SCAN+rVV10 relaxation in a fixed cell, 8 runs (cell with vacuum): from 1.7 min (148 atoms, 6 k-points, 12 steps) to 7.4 min (222 atoms, 4 k-points, 18 steps) on 16 vCPUs (Intel Xeon), summing to 31 min.", "r²SCAN+rVV10 single point, 15 runs: from 11 s (74 atoms, 18 k-points) to 75 s (148 atoms, 4 k-points, cell with vacuum) on 16 vCPUs, summing to 10 min.", "r²SCAN+rVV10 single point with band energies, 6 runs: from 9 s (74 atoms, 12 k-points, bands at 1 k-point) to 2.1 min (222 atoms, 4 k-points, bands at 14 k-points, cell with vacuum) on 16 vCPUs, summing to 7.3 min.", "HSE06 single point (74 atoms, 20 k-points): 38 s on 32 vCPUs (Intel Xeon).", "HSE06 single point, 3 runs (148 atoms, 4 k-points, cell with vacuum): 1.7 to 4.7 min each on 16 vCPUs (Intel Xeon), summing to 11 min.", "Together these used 26 vCPU-hours.", "These runs were for 4 cuts of its faces together."]}}